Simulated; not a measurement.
{"formula": "BaIn4F12", "space_group": "Im-3m", "property": "plasma frequency and Fermi velocity", "method": {"name": "r²SCAN", "program": "The DFT code and BoltzTraP2 26.3.1", "known_error": "In our tests on 28 metals, its plasma frequencies missed the measured ones by 13% in the median and were mostly too high, most of all in the magnets Fe and FeSn, at 1.7 and 2.6 times the measured."}, "notes": ["BoltzTraP2 interpolated the bands from 647 irreducible k-points. The sums over the Fermi surface are at 300 K, without spin–orbit coupling. The plasma frequency is Drude's, unscreened. All electrons are taken to have one mean free path λ, which isn't calculated. Correlations that make electrons heavier are left out."], "caution": "The crystal's structure or ground state is in some doubt; see the notes after the results.", "structure": {"cell": {"a": 8.636}, "sites": [["Ba", "2a", 0, 0, 0], ["In", "8c", 0.25, 0.25, 0.25], ["F", "24h", 0, 0.2329, 0.2329]], "relaxed_in": "r²SCAN", "starting_structure": "a calculated one from the Alexandria database"}, "values": {"plasma_frequency_eV": 2.34, "rms_fermi_velocity_1e5_m_per_s": 5.9, "resistivity_times_mean_free_path_1e-16_ohm_m2": 55.1}, "ground_state": {"method": "r²SCAN", "program": "dft", "energy_above_hull_meV_per_atom": 141, "magnetic_order": "none"}, "notes_on_the_results": {"notes": ["On their own k-mesh, these sums have 0.11 states per eV and atom at the Fermi level.", "The remaining notes are on the crystal's structure and ground state.", "The crystal's relaxation began in space group Im-3 with 17 atoms in the primitive cell, and ended within 0.03 Å of the higher symmetry of space group Im-3m.", "The ground state's Fermi level lies about 2.1 eV above a gap of about 3.9 eV, with 2 electrons between them for every 17 atoms.", "In our runs, under 1% of the halogen-rich crystals that began from a measured structure were metals without moments. So the real crystal may distort, split its valences or take moments, and have a gap, though HSE06 seldom opened one in such a metal's own structure."]}, "run_times": {"this_property": ["r²SCAN single point with band energies, 9 runs (17 atoms, 6×6×6 k-mesh): from 9 s (bands at 23 k-points) to 26 s (bands at 320 k-points) on 16 vCPUs (AMD EPYC), summing to 2.9 min.", "BoltzTraP2, band interpolation and Boltzmann transport, 5 runs (17 atoms): from 4 s (3 bands, 45 irreducible k-points) to 6 s (4 bands, 647 irreducible k-points) on 4 vCPUs, summing to 25 s.", "Together these used 48 vCPU-minutes."]}}